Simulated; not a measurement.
{"formula": "Ba3Se4I2", "space_group": "C2/c", "property": "lattice thermal conductivity", "of": {"temperature_K": 600}, "method": {"name": "the phonons' Boltzmann equation with three-phonon, four-phonon and isotope scattering, and wave-like tunnelling between branches, on forces from r²SCAN+rVV10", "program": "The DFT code, phono3py 4.13 and FourPhonon 1.3, with our own scripts for the force constants", "known_error": "In our tests near 300 K, some in PBEsol, crystals that were too anharmonic for this method or had imaginary modes came out at 0.3 to 4 times the measured value."}, "notes": ["The crystal is taken as perfectly ordered, and any mixing of its elements on one kind of site, as in a solid solution, would usually lower the conductivity, and greatly if their masses differ widely.", "An element's sites are numbered in the order in which the structure lists them.", "Wavevectors q are in the reciprocal axes of the conventional cell.", "The values leave out spin–orbit coupling.", "The remaining notes are on the crystal's structure and ground state.", "The gap in r²SCAN+rVV10 is typically 20 to 30% too narrow, by our tests."], "caution": "Some of these results are doubtful; see the notes after them.", "values": {"conductivity_W_per_m_K": null}, "structure": {"cell": {"a": 15.176, "b": 10.429, "c": 8.385, "beta": 103.35}, "sites": [["Ba", "4e", 0, 0.1645, 0.25], ["Ba", "8f", 0.1727, 0.4041, 0.7436], ["Se", "8f", 0.0374, 0.3986, 0.9995], ["Se", "8f", 0.1968, 0.295, 0.3857], ["I", "8f", 0.1325, 0.0983, 0.928]], "relaxed_in": "r²SCAN+rVV10", "starting_structure": "a calculated one from the Open Quantum Materials Database"}, "ground_state": {"method": "r²SCAN+rVV10", "program": "dft", "energy_above_hull_meV_per_atom": 0, "magnetic_order": "none"}, "notes_on_the_results": {"notes": ["The conductivity isn't settled, since in displacements as large as thermal motion's at 600 K the cubic forces are 33.5% of the harmonic ones, and we trust force constants of the lattice at rest only up to 30%. The fitted force constants give no imaginary phonon.", "Its phonons' widths are on average 8.7% of their frequencies, where we trust this perturbation theory only up to 8%. Without four-phonon scattering, whose calculated rates are unsure once they are so high, the mean width would be 5.0%. The solution itself came to 0.41 W/(m K), as a mean over directions. That and the figures below may be far off, and count as no values. In our tests, crystals that were too anharmonic mostly came out at 0.4 to 0.9 times their measured conductivities, but CuI at 4 times. The force constants were fitted to the forces in 78 randomly displaced supercells, with Born charges found by perturbation theory with r²SCAN.", "By direction, the solution came to 0.44 W/(m K) along a, 0.40 along b and 0.39 along c, and its principal values are 0.38, 0.40 and 0.46. The lowest lies 19° from c.", "The heat capacity is 1.15 MJ/(m³ K). In displacements as large as classical thermal motion's, the cubic forces are 33% of the harmonic ones. The strongest bonds set that figure, which says little of a loosely held atom. Over all the modes, most of which carry little heat, the phonons' widths are on average 8.7% of their frequencies, and would be 5.0% without four-phonon scattering. Four-phonon collisions make 24% of the scattering of those that carry the heat.", "Half of the heat is carried by phonons below 22 cm⁻¹, and nine tenths below 80, in a spectrum that reaches 262 and whose widest gap runs from 157 to 256. Half is carried by free paths of over 9.0 nm, in modes that hold 0.55% of the heat capacity. Half is carried by phonons that are faster than 1.4 km/s, and half by those that live longer than 4.8 ps. These medians follow whichever modes still carry the heat, so more scattering can raise them.", "By frequency, in steps of 20 cm⁻¹ from zero, the shares of the heat are 45, 27, 8, 9, 4 and 4%, with 2% above 120. By branch, counted from the lowest at each wavevector, the first 6 carry 22, 23, 24, 2, 1 and 2%, and the other 48 together 26%.", "These are the 8 modes with the largest shares of the heat on this mesh of 350 wavevectors, each with its number of equivalent wavevectors, its frequency, speed and lifetime, and their joint share: branch 3 at q = (1/5, 0, 0), ×2, 14 cm⁻¹, 3.2 km/s, 21 ps, 4.5%; branch 3 at q = (0, 0, 1/7), ×2, 16 cm⁻¹, 2.7 km/s, 19 ps, 4.3%; branch 3 at q = (0, 1/5, 0), ×2, 20 cm⁻¹, 3.0 km/s, 8.2 ps, 2.7%; branch 2 at q = (0, 1/5, 0), ×2, 11 cm⁻¹, 1.7 km/s, 24 ps, 2.5%; branch 2 at q = (1/5, 0, 0), ×2, 8 cm⁻¹, 1.7 km/s, 39 ps, 2.4%; branch 3 at q = (1/5, 1/5, 0), ×4, 25 cm⁻¹, 3.0 km/s, 4.5 ps, 2.3%; branch 1 at q = (1/5, 0, −1/7), ×2, 9 cm⁻¹, 1.5 km/s, 35 ps, 2.1%; branch 3 at q = (0, 1/5, 1/7), ×4, 25 cm⁻¹, 2.7 km/s, 5.2 ps, 2.0%. The modes nearest Γ also stand for the longer waves that the mesh misses, so their shares, and those of the lowest frequencies, depend on the mesh. The four-phonon rates are sampled at random, so the lifetime and share of a mode that is scattered mostly that way can be far off.", "It would be 21% higher without four-phonon scattering, the same with one isotope of each element, and the same by relaxation times, which treat every collision as resisting the flow. Tunnelling between modes gives 46% of it, or 0.19 W/(m K), which is left out of the shares of the heat above. Our own correction for the longest sound waves, which phono3py's mesh samples poorly, gives 9% of the conductivity. In grains of 100 nm, whose walls scatter every phonon, it is 0.38 W/(m K), or 93% as much. That includes 0.19 W/(m K) of tunnelling, which was calculated again with the walls' scattering added to the modes' widths. Of the heat in those grains, tunnelling aside, half is carried below 25 cm⁻¹ and nine tenths below 85, and the lowest three branches carry 64%. With tunnelling, the conductivity within such a grain is 0.40 W/(m K) along a, 0.37 along b and 0.36 along c. Tunnelling isn't calculated again for the mean values without four-phonon scattering and with one isotope of each element, but is held at 0.19 W/(m K).", "By the fitted force constants, the lowest optical mode at Γ is 35 cm⁻¹, with 58% of its kinetic energy on I, 22% on Ba (21% on Ba2) and 19% on Se (11% on Se2); and the lowest mode of the waves that double the cell, at q = (1/2, 1/2, 0), is 24 cm⁻¹, with 45% of its kinetic energy on Ba (35% on Ba2), 34% on Se (22% on Se1 and 12% on Se2) and 21% on I. Under 40 cm⁻¹ the fit can be off by tens of cm⁻¹, and can hide a weak instability. A mode can be low because its atoms are heavy, so these shares needn't show which atom is held most loosely.", "At 600 K its phonons are strongly damped. Heat then also shifts their frequencies, which is left out, and can change the value by a third or more.", "A separate calculation of its harmonic spectrum, by frozen waves, found no imaginary mode at its own wavevectors."]}, "run_times": {"this_property": ["Drawing of randomly displaced supercells: 1 s on 4 vCPUs (AMD EPYC).", "r²SCAN+rVV10 single point, 82 runs: from 9 s (54 atoms, 4 k-points) to 2.0 min (90 atoms, 12 k-points) on 16 vCPUs, summing to 40 min.", "r²SCAN DFPT permittivity and Born charges with their ground state (18 atoms, 30 k-points, further k-points of its own for the field's response): 45 s on 16 vCPUs (Intel Xeon).", "phono3py and FourPhonon, phonon Boltzmann transport with three-phonon scattering and randomly sampled four-phonon processes, after a fit of force constants to given forces (18 atoms, 350 three-phonon q-points): 4.3 min on 16 vCPUs (AMD EPYC).", "Together these used 12 vCPU-hours."]}}